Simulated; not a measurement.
{"formula": "Co2Ni2Pt5", "space_group": "C2/m", "property": "magnetocrystalline anisotropy and orbital moments", "method": {"name": "r²SCAN with spin–orbit coupling, in the projected form, by second variation, summed by tetrahedra, without the spins' canting", "program": "dft", "known_error": "On 20 ferromagnetic metals in our tests, given their measured structures and orders, it had the measured easy direction for 16 and the anisotropy constant within a factor of two for 10, but another order can reverse its sign. r²SCAN has no unique form for spins that can tilt. On 60 random magnets with small cells, in the DFT code but with smearing, older PAW data and coarser k-meshes, the spin–orbit part in its multicollinear form, which we trust less, differed from the projected form's by a median of 21%, and had the other sign for 6."}, "notes": ["The anisotropy field is 2K/M, the magnetic hardness is √(K/μ₀M²), and the bound on the energy product is for a coercivity as large as that field.", "With so heavy an element, second variation can be a third off a self-consistent result.", "The anisotropy is for 0 K, and includes the dipolar energy. We haven't tested the orbital moments against measurements.", "An element's sites are numbered as they come in the structure.", "The remaining notes are on the crystal's structure and ground state.", "r²SCAN puts the magnetic metals Cr, Fe and Co too low in energy beside many of their compounds, so one that has been made can seem unstable, most of all where that element is among its competing phases.", "r²SCAN can give a metal moments that are too large, or that the real one lacks, and can choose the wrong order."], "structure": {"cell": {"a": 8.537, "b": 3.727, "c": 8.098, "beta": 108.93}, "sites": [["Co", "4i", 0.3298, 0, 0.1073], ["Ni", "4i", 0.3324, 0, 0.4438], ["Pt", "2a", 0, 0, 0], ["Pt", "4i", 0.0036, 0, 0.3391], ["Pt", "4i", 0.3245, 0, 0.7766]], "relaxed_in": "r²SCAN", "starting_structure": "a calculated one from the Alexandria database"}, "values": {"anisotropy_constant_MJ_per_m3": 3.03, "anisotropy_energy_meV_per_magnetic_atom": 0.58, "easy_axis": "[2 0 −3]", "hard_axis": "b", "direction_is_clear_of_the_k_point_error": true, "anisotropy_field_T": 10, "magnetic_hardness_parameter": 2.59, "bound_on_the_energy_product_kJ_per_m3": 113, "spin_magnetisation_T": 0.75, "orbital_moments_μB": {"spins along [2 0 −3]": {"Co": 0.068, "Ni": 0.009, "Pt1": 0.099, "Pt2": 0.127, "Pt3": 0.084}, "spins along [1 0 0.87]": {"Co": 0.056, "Ni": 0.024, "Pt1": 0.073, "Pt2": 0.109, "Pt3": 0.097}}}, "ground_state": {"method": "r²SCAN", "program": "dft", "energy_above_hull_meV_per_atom": 39, "magnetic_order": "ferromagnetic"}, "notes_on_the_results": {"notes": ["Spin–orbit coupling is added to the collinear state by second variation. In r²SCAN the spin moments within atomic spheres are Co 2.22, Ni 0.95, Pt1 0.37, Pt2 0.40, Pt3 0.41 μB. The magnetic atoms are taken to be those of Co and Ni.", "The easiest direction is [2 0 −3]. Spins along [1 0 0.87] cost 0.58 meV per magnetic atom more, and along b, the hardest, 1.62. The barrier between the first two is K = 3.03 MJ/m³, to within about 0.11 from the k-points and how they are summed.", "In meV per magnetic atom, the energy along [1 0 0.87] less that along [2 0 −3] is made of +0.58 from spin–orbit coupling in second variation with smearing, −0.01 from removing the smearing and +0.00 from the dipolar fields between the atoms (without a sample's shape). Half the change in each element's spin–orbit energy is Co +0.03, Ni −0.04, Pt +0.54. That splits what two elements cause together equally between them, and would add up to the first part if second order were exact.", "Orbital moments are means over a site's atoms, projected on orthogonalised (Löwdin) atomic orbitals, in second variation, and positive where parallel to the atom's spin.", "The dipolar part is summed over the spin density of the run without spin–orbit coupling. It leaves out each atom's field on itself, taking an atom to be all the points that lie nearest to it.", "In its projected form, r²SCAN sees the spin density only along the direction that is being tested, so a tilt of the spins away from that direction has no exchange field. Symmetry lets the spins cant when they lie along some of these directions. The projected form leaves out the energy of that canting, which can exceed the whole anisotropy, and reverse its sign.", "The finest k-mesh has 10,935 points. The directions' energies are summed on it by tetrahedra, which have no smearing but converge more slowly with the k-mesh. The density, the spin and orbital moments and the elements' shares have a Gaussian smearing of 0.1 eV. The PAW data and the cutoff, of 627 eV, are the defaults of the DFT code."]}, "run_times": {"this_property": ["r²SCAN single point (9 atoms, 405 k-points, spin-polarised): 33 s on 8 vCPUs (Intel Xeon).", "NumPy and SciPy, dipolar sum over the spin density: 4 s on 8 vCPUs (Intel Xeon).", "r²SCAN single point with force-theorem magnetic anisotropy, continued from the converged state, 2 runs (9 atoms, 405 k-points, spin-polarised): 5.0 min (3,240-point k-mesh for the non-self-consistent bands) and 20 min (10,935-point k-mesh for the non-self-consistent bands) on 8 vCPUs (Intel Xeon).", "Together these used 3.4 vCPU-hours."]}}